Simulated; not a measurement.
{"title": "Cl* + H* → HCl(g), at two bonded surface atoms (Ga–Cl and P–H) on GaP(110)", "sort": "recombinative desorption", "process": "epitaxy on GaP from the vapour, or its doping, pretreatment or contamination", "equation": "Cl* + H* → HCl(g)", "surface": "GaP(110): unreconstructed, and the face of cleavage rather than the usual one of growth. It is clean but for the reacting site. The site is two bonded surface atoms (Ga and P), of which the first bears Cl and the second H. In the equation, * marks a group on the surface.", "series": [{"series": "recombinative desorption, as the reaction changes (crystal: GaP; face: (110); cover of the other sites: none; site: two bonded surface atoms)", "what_changes": "the reaction", "here": "Cl* + H* → HCl(g), at two bonded surface atoms (Ga–Cl and P–H)"}, {"series": "recombinative desorption, as the crystal changes (reaction: Cl* + H* → HCl(g); face: (110); cover of the other sites: none; site: two bonded surface atoms)", "what_changes": "the crystal", "here": "GaP, at two bonded surface atoms (Ga–Cl and P–H)"}, {"series": "recombinative desorption, as the face changes (reaction: Cl* + H* → HCl(g); crystal: GaP; cover of the other sites: none)", "what_changes": "the face", "here": "(110), at two bonded surface atoms (Ga–Cl and P–H)"}, {"series": "recombinative desorption, as the site changes (reaction: Cl* + H* → HCl(g); crystal: GaP; face: (110); cover of the other sites: none)", "what_changes": "the site", "here": "at two bonded surface atoms (Ga–Cl and P–H)"}], "method": {"slab": "The slab has 5 atomic layers, and was built at the bulk's r²SCAN+rVV10 lattice constants. Its lowest layer is held, as is the underside's ending of H. The top's reconstruction and cover were chosen, and weren't tested against others. For this record DFT relaxed all but the 24 held atoms of the slab's 74 (Ga₃₀P₃₀H₁₃Cl), in a periodic cell of 11.53 by 10.87 Å at 90° (1.25 nm²) that is 25 Å high. Any DFT that went into making the slab beforehand, as for its lattice constants, was done in our DFT code, another plane-wave PAW code.", "dft": "Plane-wave PAW DFT in VASP 6.6.1, with a cutoff of 500 eV, a 2×2 mesh of k-points shifted from Γ by 0.5 and 0.5 of a step, Gaussian smearing of 0.02 eV and a dipole correction. Each gas is one molecule in a box, at the same cutoff. The PAW datasets are VASP's Cl_h, Ga_d, H_GW and P_h, whose projectors are applied in real space on slabs. Structures were converged on r²SCAN+rVV10's own forces, to 0.03 eV/Å unless a doubt says otherwise, by our optimiser, in which a learned potential only chooses the next point. Each energy is then a single point from a fresh start, with its total moment held at a whole number. Where a closed shell on a slab had orbitals that polarise easily, or a narrow gap, a start with opposed moments was tried too, and a triplet if that won, if the gap was narrow or, in r²SCAN+rVV10, if one atom had filled and empty levels close together. A molecule with a small gap was tried at other total moments. Other methods began from r²SCAN+rVV10's moments, and on a slab kept an open shell's total. The lowest state is given, and that search can miss a lower one. The values in HSE06-D3(BJ), rev-vdW-DF2 and RPBE are such single points on r²SCAN+rVV10's structures, and not those methods' own minima or saddles. RPBE has no dispersion term, so can put a state that dispersion binds, as it does a large adsorbed molecule, far too high. Short launches in RPBE start each run, seed its spins, and print the charges of r²SCAN+rVV10's orbitals, which they then hold still. Their energies and forces, of which VASP can warn, aren't used.", "search": "Paths were searched with the potential PET-MAD (PET-MAD-S 1.6, learned from r²SCAN without spin), with D3(BJ) added. From 1 choice of reacting atoms it relaxed 95 poses with the bonds half made, tried to climb from 1 of them to saddles, and drove the bonds from 10 other starts, and found 11 paths, repeats included. One of the lowest paths was then tried in DFT. Each saddle has a negative curvature in DFT, and was followed down on both sides. A lower path, or another reaction altogether, may exist.", "zero_point_terms": "They are harmonic, from the vibrations of 8 atoms at and around the reacting bonds, with all the others held. Each is for r²SCAN+rVV10's own states, and needn't suit a method whose value is between others. DFT's are from central differences of 0.03 Å, which soften the turning of an X–H, so that a free H₂'s or HF's reads up to about 200i cm⁻¹. "}, "known_errors": ["This sort of step missed our check against measurements. Against 6 measured barriers to the desorption of H₂ from Si, Ge and diamond, and of HCl and HBr from Ge, with zero-point terms added and the lowest of our mechanisms for each, r²SCAN+rVV10 was off by 0.33 eV on average (15% of their mean size), and too high in 4. On the same structures the error was 0.34 eV (15%) in HSE06-D3(BJ), 0.43 eV (19%) in rev-vdW-DF2, 0.49 eV (21%) in RPBE. Of 8 differences over 0.3 eV between those cases, r²SCAN+rVV10 had the right sign in 8, and was off by 0.63 eV (39%) on average. Most of the references rest on desorption peaks with an assumed prefactor, and are uncertain by about 15%. The largest misses, on diamond, are each for one mechanism. These checks, and any counts of repeated searches, are from calculations in our DFT code, another code. On our DFT code's structures for 81 cases, VASP's barriers and energies differed from that code's by a mean 0.016 eV in r²SCAN+rVV10 (1.4% of their mean size), by 0.009 eV or less in HSE06-D3(BJ) and RPBE (under 1%), and by 0.031 eV in rev-vdW-DF2 (3%). In the 38 quickest of 64 cases that were repeated whole, r²SCAN+rVV10's values differed by a median 0.013 eV (1%). But three of those searches ended with another path or site, and had values up to fourfold, or 1.5 eV, apart.", "In 94 random steps of this kind, a second search with two to four times the tries found a path more than 0.1 eV lower, or one with no barrier, in 6, where barriers averaged 1.0 eV. Six slower ones hadn't ended, and neither search can find a mechanism that wasn't among its routes.", "In our DFT code, a finer k-mesh moved barriers and reaction energies by under 0.01 eV on average (under 1%), and by 0.17 eV at most.", "Energies are electronic ones, extrapolated to no smearing, with no zero-point, thermal or entropy terms and no spin–orbit coupling. They hold for this slab and coverage, and the slab's size wasn't varied for this case."], "reacting_bonds": {"site_and_mechanism": "the two groups join and leave", "bonds_to_form": ["Cl74–H73"], "bonds_to_break": ["P2–H73"], "bonds_free_to_break_or_stay": ["Ga5–Cl74"]}, "outcome": "One saddle was found on the path. The path's largest rise is from the surface before the step to the products apart.", "values": [{"quantity": "barrier", "definition": "The energy of the saddle less that of the surface before the step.", "eV": {"r²SCAN+rVV10": 1.48, "HSE06-D3(BJ)": 1.54, "rev-vdW-DF2": 1.39, "RPBE": 1.36}, "agreement": "The slab's 3 methods with dispersion span 0.15 eV, or 10% of r²SCAN+rVV10's value.", "zero_point_term_to_add_eV": {"r²SCAN+rVV10": -0.11}}, {"quantity": "reverse barrier", "definition": "The energy of the saddle less that of the path's end.", "eV": {"r²SCAN+rVV10": 0.26, "HSE06-D3(BJ)": 0.31, "rev-vdW-DF2": 0.26, "RPBE": 0.33}, "agreement": "The slab's 3 methods with dispersion span 0.05 eV, or 19% of r²SCAN+rVV10's value.", "zero_point_term_to_add_eV": {"r²SCAN+rVV10": -0.07}}, {"quantity": "largest rise", "definition": "Each method's own largest rise from one state to a later one, between the reactants and the products, among the states that it calculated. In r²SCAN+rVV10 it's from the surface before the step to the products apart.", "eV": {"r²SCAN+rVV10": 1.59, "HSE06-D3(BJ)": 1.62, "rev-vdW-DF2": 1.44, "RPBE": 1.36}, "agreement": "The slab's 3 methods with dispersion span 0.18 eV, or 11% of r²SCAN+rVV10's value.", "zero_point_term_to_add_eV": {"r²SCAN+rVV10": -0.07}}, {"quantity": "reaction energy", "definition": "The energy of the products apart less that of the surface before the step. It's negative where the step releases energy. The surface after is the lowest of 2 relaxed forms.", "eV": {"r²SCAN+rVV10": 1.59, "HSE06-D3(BJ)": 1.62, "rev-vdW-DF2": 1.44, "RPBE": 0.97}, "agreement": "The slab's 3 methods with dispersion agree on the sign, and span 0.18 eV, or 11% of r²SCAN+rVV10's value. RPBE, without dispersion, has the same sign as r²SCAN+rVV10.", "zero_point_term_to_add_eV": {"r²SCAN+rVV10": -0.07}}, {"quantity": "reaction energy before anything leaves", "definition": "The energy of the path's end less that of the surface before the step.", "eV": {"r²SCAN+rVV10": 1.22, "HSE06-D3(BJ)": 1.23, "rev-vdW-DF2": 1.13, "RPBE": 1.04}, "agreement": "The slab's 3 methods with dispersion agree on the sign, and span 0.10 eV, or 8% of r²SCAN+rVV10's value. RPBE, without dispersion, has the same sign as r²SCAN+rVV10.", "zero_point_term_to_add_eV": {"r²SCAN+rVV10": -0.04}}, {"quantity": "desorption energy of what leaves", "definition": "The energy of the products apart less that of the path's end. It includes the surface's relaxation afterwards, and no barrier to it was searched for.", "eV": {"r²SCAN+rVV10": 0.37, "HSE06-D3(BJ)": 0.39, "rev-vdW-DF2": 0.31, "RPBE": -0.06}, "agreement": "The slab's 3 methods with dispersion agree on the sign, and span 0.08 eV, or 22% of r²SCAN+rVV10's value. RPBE, without dispersion, has the opposite sign to r²SCAN+rVV10.", "zero_point_term_to_add_eV": {"r²SCAN+rVV10": -0.03}}], "rate_constants": {"about": "log₁₀ of rates in s⁻¹ over one saddle at one site, by harmonic transition-state theory. Each takes its method's energies, and r²SCAN+rVV10's quantum vibrations of the atoms that the zero-point terms cover, with those under 50 cm⁻¹ raised to that. The spread is that of the methods with dispersion. It isn't the whole error, since tunnelling, other paths, anharmonic motion and the other atoms' entropy are left out. None is given where a barrier is too low for the theory, or from a molecule that the method binds by under 3kT. They haven't been checked against measurements, and aren't rates of growth or etching.", "tables": [{"of": "From the surface before the step over the saddle. The products lie above this saddle, so the whole step can be far slower.", "rates": [{"celsius": 400, "log10_per_second": {"r²SCAN+rVV10": 2.5, "HSE06-D3(BJ)": 2.0, "rev-vdW-DF2": 3.2, "RPBE": 3.4}, "spread_in_decades": 1.2}, {"celsius": 550, "log10_per_second": {"r²SCAN+rVV10": 4.4, "HSE06-D3(BJ)": 4.0, "rev-vdW-DF2": 5.0, "RPBE": 5.1}, "spread_in_decades": 1.0}, {"celsius": 700, "log10_per_second": {"r²SCAN+rVV10": 5.8, "HSE06-D3(BJ)": 5.4, "rev-vdW-DF2": 6.2, "RPBE": 6.3}, "spread_in_decades": 0.8}]}, {"of": "Backwards from the path's end over the saddle. The molecule can desorb instead, so this doesn't rank gases by how readily they react.", "rates": [{"celsius": 400, "log10_per_second": {"r²SCAN+rVV10": 9.8, "HSE06-D3(BJ)": 9.5, "rev-vdW-DF2": 9.8, "RPBE": null}, "spread_in_decades": 0.3}, {"celsius": 550, "log10_per_second": {"r²SCAN+rVV10": 10.1, "HSE06-D3(BJ)": 9.8, "rev-vdW-DF2": 10.0, "RPBE": null}, "spread_in_decades": 0.3}, {"celsius": 700, "log10_per_second": {"r²SCAN+rVV10": 10.2, "HSE06-D3(BJ)": 10.0, "rev-vdW-DF2": 10.2, "RPBE": null}, "spread_in_decades": 0.2}]}]}, "notes": ["HSE06-D3(BJ)'s exact exchange is on VASP's coarser grid (PRECFOCK = Fast). "], "states": {"about": "All of these are r²SCAN+rVV10's, unless a key names another method. An atom's number is its place in the cell, and a bonded neighbour is any atom within about 1.3 times the sum of the covalent radii, which at a saddle can be a mere contact. Energies count from the surface before the step, with any arriving gas far away. An imaginary wavenumber is from DFT's curvature along a direction that the optimiser's model gave, so its size is roughly a lower limit. Stiff vibrations are the harmonic ones above 1300 cm⁻¹, of the atoms around the reacting bonds alone. A slab's gap and edges are those of the whole thin slab at its k-points, surface states and underside included, so they aren't the material's own. Those points omit Γ, so they can overstate even the slab's gap, and serve only to compare states. Where a molecule has no bound empty level, its LUMO is a state of its box. The dipole is the whole cell's, and is positive where its positive end is on top. Bader's charges are from VASP's smooth valence density, in basins that critic2 found, and in tests lay up to 0.23 e from those of our DFT code (about 6% of Si's, and 10% of H's). ", "in_order": [{"state": "the surface before the step", "is": "a minimum", "energy_eV": 0.0, "lengths_Å": {"Cl74–H73": 3.95, "P2–H73": 1.42, "Ga5–Cl74": 2.18}, "stiff_vibrations_per_cm": [2403], "bonded_neighbours_Å": {"P2": "H73 1.42, Ga4 2.34, Ga14 2.37, Ga5 2.42", "Ga5": "Cl74 2.18, P3 2.33, P17 2.36, P2 2.42", "H73": "P2 1.42", "Cl74": "Ga5 2.18"}, "bader_charges_e": {"P2": -0.14, "Ga5": 1.06, "H73": -0.41, "Cl74": -0.61}, "gap_eV": {"r²SCAN+rVV10": 1.91, "HSE06-D3(BJ)": 2.39}, "band_edges_from_the_vacuum_eV": {"r²SCAN+rVV10": {"highest_filled": -6.01, "lowest_empty": -4.1}, "HSE06-D3(BJ)": {"highest_filled": -6.27, "lowest_empty": -3.87}}, "dipole_e_Å": -0.41}, {"state": "the path's start", "is": "a minimum", "energy_eV": 0.0, "lengths_Å": {"Cl74–H73": 3.93, "P2–H73": 1.41, "Ga5–Cl74": 2.18}}, {"state": "the saddle", "is": "a saddle", "energy_eV": 1.48, "lengths_Å": {"Cl74–H73": 1.57, "P2–H73": 1.73, "Ga5–Cl74": 2.46}, "angles_deg": {"P2–H73–Cl74": 139, "Ga5–Cl74–H73": 68}, "imaginary_wavenumber_per_cm": 705, "bonded_neighbours_Å": {"P2": "H73 1.73, Ga4 2.31, Ga5 2.36, Ga14 2.36", "Ga5": "P17 2.32, P3 2.33, P2 2.36, Cl74 2.46", "H73": "Cl74 1.57, P2 1.73", "Cl74": "H73 1.57, Ga5 2.46"}, "bader_charges_e": {"P2": -0.79, "Ga5": 0.94, "H73": 0.25, "Cl74": -0.47}, "gap_eV": {"r²SCAN+rVV10": 1.94, "HSE06-D3(BJ)": 2.41}, "dipole_e_Å": -0.31}, {"state": "the path's end", "is": "a minimum", "energy_eV": 1.22, "lengths_Å": {"Cl74–H73": 1.29, "P2–H73": 3.26, "Ga5–Cl74": 2.77}, "stiff_vibrations_per_cm": [2885], "bonded_neighbours_Å": {"P2": "Ga4 2.31, Ga5 2.33, Ga14 2.36", "Ga5": "P17 2.32, P3 2.32, P2 2.33, Cl74 2.77", "H73": "Cl74 1.29", "Cl74": "H73 1.29, Ga5 2.77"}, "bader_charges_e": {"P2": -0.8, "Ga5": 0.85, "H73": 0.34, "Cl74": -0.31}, "gap_eV": {"r²SCAN+rVV10": 1.91, "HSE06-D3(BJ)": 2.38}, "dipole_e_Å": 0.02}, {"state": "the surface after the step", "is": "a minimum", "bonded_neighbours_Å": {"P2": "Ga4 2.31, Ga5 2.31, Ga14 2.37", "Ga5": "P2 2.31, P3 2.31, P17 2.32"}, "bader_charges_e": {"P2": -0.77, "Ga5": 0.8}, "gap_eV": {"r²SCAN+rVV10": 1.88, "HSE06-D3(BJ)": 2.34}, "band_edges_from_the_vacuum_eV": {"r²SCAN+rVV10": {"highest_filled": -5.79, "lowest_empty": -3.92}, "HSE06-D3(BJ)": {"highest_filled": -6.03, "lowest_empty": -3.69}}, "dipole_e_Å": -0.24}, {"state": "the leaving gas", "is": "a molecule of HCl", "lengths_Å": {"Cl74–H73": 1.28}, "stiff_vibrations_per_cm": [2973], "bonded_neighbours_Å": {"H73": "Cl74 1.28", "Cl74": "H73 1.28"}, "bader_charges_e": {"H73": 0.29, "Cl74": -0.29}, "homo_lumo_gap_eV": {"r²SCAN+rVV10": 7.79, "HSE06-D3(BJ)": 8.31}}]}, "structures": {"about": "Positions in Å of the reacting groups and the atoms that hold them, with the vacuum along +z. The slab is periodic in its plane, so two bonded atoms may be printed a cell apart. The minima and saddles are r²SCAN+rVV10's.", "the path's start": "P2 3.85 1.37 14.84; P3 7.70 1.10 15.18; Ga4 1.76 2.35 14.55; Ga5 5.93 2.61 14.98; Ga14 3.85 -0.11 12.99; P17 5.77 3.99 13.08; H73 3.71 0.50 15.95; Cl74 5.72 3.77 16.81", "the saddle": "P2 3.83 1.22 14.98; P3 7.68 1.13 15.15; Ga4 1.85 2.32 14.52; Ga5 5.82 2.45 14.71; Ga14 3.84 -0.16 13.06; P17 5.78 4.06 13.04; H73 4.38 1.89 16.49; Cl74 5.23 3.09 17.01", "the path's end": "P2 3.85 1.14 15.15; P3 7.69 1.13 15.16; Ga4 1.92 2.28 14.57; Ga5 5.78 2.34 14.65; Ga14 3.84 -0.05 13.11; P17 5.77 4.02 13.04; H73 5.36 2.74 17.57; Cl74 5.78 3.80 16.99"}, "run_times": ["relaxations with the learned potential PET-MAD and D3(BJ) (74 atoms): 23 s on 8 vCPUs (Intel Xeon).", "search for the step's paths with the learned potential PET-MAD and D3(BJ) (74 atoms): 279 s on 16 vCPUs (Intel Xeon).", "r²SCAN+rVV10 relaxation in VASP, with the learned potential PET-MAD choosing the steps, 3 runs (72 to 74 atoms): 787 to 1,149 s each on 32 vCPUs (AMD EPYC, Intel Xeon).", "r²SCAN+rVV10 single point in VASP, after a rough start in RPBE, 7 runs (72 to 74 atoms): 408 to 1,479 s each on 32 vCPUs (AMD EPYC).", "r²SCAN+rVV10 search for saddles and their ends in VASP, with the learned potential PET-MAD choosing the steps (74 atoms): 4,986 s on 32 vCPUs (AMD EPYC).", "r²SCAN+rVV10 relaxation of a molecule in VASP, with the learned potential PET-MAD choosing the steps (2 atoms): 67 s on 8 vCPUs (AMD EPYC).", "r²SCAN+rVV10 single point of a molecule in VASP, after a rough start in RPBE (2 atoms): 109 s on 8 vCPUs (AMD EPYC).", "rev-vdW-DF2 single point of a molecule in VASP, after a rough start in RPBE (2 atoms): 33 s on 8 vCPUs (AMD EPYC).", "RPBE single point of a molecule in VASP, after a rough start in RPBE (2 atoms): 17 s on 8 vCPUs (AMD EPYC).", "HSE06-D3(BJ) single point of a molecule in VASP, after a rough start in RPBE (2 atoms): 25 s on 8 vCPUs (AMD EPYC).", "rev-vdW-DF2 single point in VASP, after a rough start in RPBE, 4 runs (72 to 74 atoms): 280 to 456 s each on 32 vCPUs (AMD EPYC, Intel Xeon).", "RPBE single point in VASP, after a rough start in RPBE, 4 runs (72 to 74 atoms): 159 to 336 s each on 32 vCPUs (AMD EPYC, Intel Xeon).", "HSE06-D3(BJ) single point in VASP, after a rough start in RPBE, 4 runs (72 to 74 atoms): 1,335 to 3,354 s each on 32 vCPUs (AMD EPYC).", "r²SCAN+rVV10 force constants by finite differences in VASP, 4 runs (72 to 74 atoms): 5,772 to 13,403 s each on 32 vCPUs (AMD EPYC).", "r²SCAN+rVV10 force constants by finite differences in VASP (2 atoms): 308 s on 8 vCPUs (Intel Xeon)."]}